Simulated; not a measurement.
{"subject": "A step of wet etching: the Si–H bond of Si(SiH₃)₃–H, attacked in water by H₂O₂ with H₃O⁺, as an oxidant, with 3 further water molecules", "context": "The cluster is a free molecule that stands for one site of silicon, with no lattice to hold it. The etchant is met in acid peroxide baths. Clusters and etchants are crossed systematically, so this needn't be a workable etch, and one step's rate isn't a film's etch rate.", "cluster_smiles": "[SiH3][Si:1]([SiH3])([SiH3])[H:2]", "etchant_smiles": "[OH:3][OH:4].[OH3+]", "numbered_atoms": "1 is the centre, 2 leaves it, and 3 or an atom like it attacks, and parts from 4. Protons on N, O, S and halogens are free to move, so the names are of the starting forms.", "total_charge": 1, "method": {"search": "A learned potential (OrbMol-v2), with a correction for the solvent that we fitted to DFT, searched at random for the complexes, intermediates and saddles, with protons passing directly or by way of the other molecules. It kept only paths on which the named etchant breaks the named bond, though a water may bind the centre too, and which leave the cluster's other bonds whole. So an attack by another of the molecules, on another bond or on a capping group may be faster. Most of that search ran on a quicker network that we taught to copy the potential, which then refined the lowest. A further search sought only a 1,2-shift, in which the oxidant's O binds one end of the bond, and the other end moves on to it as the oxidant splits. All structures are closed shells, so no path by way of radicals, or of the solid's own electrons and holes, was searched.", "structures_and_vibrations": "B3LYP-D4 in PySCF, in a C-PCM continuum of water with SMD's radii (but at least 2 Å for metals), then converged the lowest candidates, followed each saddle downhill to both its ends by relaxations in short steps, and gave the vibrations, by differences of its forces. Its basis is def2-SVP on H to F, and def2-TZVP on heavier atoms without the main groups' f functions, with diffuse functions on N, chalcogens and halogens. Every structure, vibration and energy here is from DFT or beyond. ", "energies": "Final energies are single points by PySCF, in the def2-TZVPD basis with density fitting, in SMD's continuum of water at 25 °C, with SMD18's radii for Br and I and at least 2 Å for each metal. Elements past Kr have def2's scalar-relativistic core potentials, and there is no other relativity, no spin–orbit coupling and no counterpoise correction. The second continuum is C-PCM, with 1.2 times the van der Waals radii (1.32 Å for H, and at least 2.4 Å for metals) and no surface tensions. The values in a vacuum are on the same structures. There most ions with two or more negative charges don't bind their last electrons, which only the basis holds in. CCSD(T) is a composite estimate of its basis limit in a vacuum, with ωB97M-V's solvation energy added: Hartree–Fock in quadruple zeta, MP2's correlation extrapolated from triple and quadruple zeta (both by PySCF), and Psi4's DLPNO-CCSD(T) less its local MP2 in triple zeta, with its normal cut-offs, but for a tight one on pairs and looser ones on triples. The bases are jun-cc-pV(n+d)Z for H, B to F and Al to Cl, cc-pwCVnZ for the d block, and aug-cc-pwCVnZ less its highest diffuse shell for the heavier p block, with core potentials from Cu on. The d block's outer cores and the heavier p block's d shells are correlated, and other cores are frozen. On 14 small reactions of ours, the local approximation was 0.014 eV (0.6% of their mean size) from canonical CCSD(T) on average, and at most 0.04 eV (3%), and bound every complex a little too weakly.", "charges_and_bond_orders": "Charges, Wiberg's bond orders (both in intrinsic atomic orbitals) and frontier levels are ωB97M-V's in SMD. Atoms are numbered by their lines in that point's own structure, and angles are in degrees.", "free_energies": "A free energy adds to each method's energy the zero-point and thermal terms of a rigid rotor and harmonic oscillator, with Grimme's free-rotor entropy for soft modes, at 1 mol/L. Each state is the lowest arrangement that was found for it, with no symmetry number or entropy of conformers, so values are for one bond. Changes of conformer and of hydrogen bonds, the moves of protons away from an intermediate's centre or within the reactants' and products' complexes, and a metal's uptake of water are all taken to be fast.", "barriers_and_rates": "The barrier is the largest rise in free energy along the path, from the separate reactants, their complex, or any intermediate that is reached before that rise's top. B3LYP-D4, with estimated thermal terms, judges which minima off the path are so reached. But where such a minimum seemed deep enough to raise the barrier, and its way in lay within about 30 kJ/mol of that top, ωB97M-V at 25 °C settles it for all methods. Every method's barrier is along the path that is lowest by ωB97M-V, which needn't be its own lowest. Rates are Eyring's, with no tunnelling or recrossing. The continuum is that of pure water at 25 °C at every temperature, which is a rough stand-in for a hot or concentrated bath, and its own entropy is counted in the energy. Bringing molecules together costs a gas's entropy here, so a barrier from the separate reactants probably grows too fast with temperature, by roughly 15 kJ/mol in 100 K, and these rates give no reliable activation energy."}, "known_errors": "These calculations missed their check against measurements, in every method. On 31 measured rates of molecules in water, ωB97M-V's barriers are 13 kJ/mol (17%) off on average, which is over a hundredfold in rate. It orders 49 of 53 clearly different pairs of molecules' rates rightly, but its differences are about as far off as the measured ones are large. Against 19 etch rates of Si, Ge and their compounds, each taken as one site's barrier, it's 27 kJ/mol (30%) off, and orders only 16 of 21 clear pairs rightly, so it doesn't predict selectivities. Its 22 activation energies are 30 kJ/mol (51%) too low on average. No molecule tested an oxidation, fluoride's attack on Si, or any bond of Si or Ge but Si–O, and nothing tested HfO₂, ZrO₂, a low-k film or any III–V compound but AlN. For Si–Si and Si–H bonds, ωB97M-V's barriers are 4 kJ/mol (5%) off on average against five etch rates of silicon, in baths with no oxidant. In our oxidations by peroxides, ωB97M-V is on average 14 kJ/mol (about 12% of the barrier) above CCSD(T) at 100 highest saddles whose O–O is over 1.7 Å, by up to 49, but on average level with it at 292 shorter ones. So a barrier with a long O–O is probably too high, and its choice between two mechanisms with unlike O–O lengths is unreliable. The products' complex is the lowest oxidised form that was found, which may lie further steps beyond the last saddle. In our own tests, three new searches in place of the one, with an earlier and less thorough way of following them up, moved 102 barriers by 4 kJ/mol (6%) on average, 13 of them by over 10, and by at most 26. Converging and vibrating the structures again in a triple-zeta basis on every atom moved 21 smaller cases' barriers by 1.2 kJ/mol (1.4%) on average, and by at most 4. The forces leave out the grid's response. Adding it, on a finer grid, moved 34 structures' free energies by 0.3 kJ/mol on average (0.4% of a typical barrier), and by at most 3.", "separate_reactants": {"about": "The zero of every level is the cluster alone at 1 mol/L, and the etchant together with its waters at 1 mol/L, each in the continuum. That leaves out the coming together of H₂O₂ and H₃O⁺ from a dilute bath, whose free energy is +17 kJ/mol by ωB97M-V at 1 mol/L, from three waters round each. The etchant's waters are arranged as in a further search, for forms with fewer hydrogen bonds, whose softer vibrations lower the free energy. ", "cluster": {"centre": "Si2", "centre's_charge": -0.0, "centre's_neighbours": [{"atoms": "Si2–H8", "group": "H, which leaves", "length_ang": 1.491, "bond_order": 0.96, "charge": -0.09}, {"atoms": "Si2–Si1", "group": "SiH₃", "length_ang": 2.346, "bond_order": 1.0, "charge": 0.41, "angle_from_the_leaving_atom": 109}, {"atoms": "Si2–Si3", "group": "SiH₃", "length_ang": 2.346, "bond_order": 1.0, "charge": 0.41, "angle_from_the_leaving_atom": 109}, {"atoms": "Si2–Si4", "group": "SiH₃", "length_ang": 2.346, "bond_order": 1.0, "charge": 0.41, "angle_from_the_leaving_atom": 109}], "highest_filled_eV": -9.767, "lowest_empty_eV": 1.078}, "etchant_with_its_waters": {"molecules": "H₂O₂ + H₃O⁺ + 3 H₂O", "highest_filled_eV": -10.837, "imaginary_modes_counted_as_real_per_cm": ["13i"]}}, "mechanism": "oxidation in one step", "lowest_path_found": [{"point": "the reactants' complex", "molecules": "Si₄H₁₀ + H₂O₂ + H₃O⁺ + 3 H₂O", "free_energy_at_25_C_kJ_per_mol": {"ωB97M-V": 31.2, "PBE0-D3(BJ)": 26.3, "r²SCAN-D4": 30.4, "LC-ωPBE-D3(BJ)": 27.9, "ωB97M-V in C-PCM": 37.8}, "energy_without_thermal_terms_by_ωB97M-V_kJ_per_mol": -24.1, "centre": "Si2", "centre's_charge": -0.01, "centre's_neighbours": [{"atoms": "Si2–H5", "group": "H, which leaves", "length_ang": 1.486, "bond_order": 0.96, "charge": -0.1}, {"atoms": "Si2–Si1", "group": "SiH₃", "length_ang": 2.346, "bond_order": 1.0, "charge": 0.42, "angle_from_the_leaving_atom": 108}, {"atoms": "Si2–Si3", "group": "SiH₃", "length_ang": 2.346, "bond_order": 1.0, "charge": 0.42, "angle_from_the_leaving_atom": 109}, {"atoms": "Si2–Si4", "group": "SiH₃", "length_ang": 2.346, "bond_order": 1.0, "charge": 0.41, "angle_from_the_leaving_atom": 109}], "imaginary_modes_counted_as_real_per_cm": ["27i"]}, {"point": "saddle 1", "what": "Between the two ends of its descents, Si2–O7 forms, H5–O7 forms, Si2–H5 breaks, O6–O7 breaks, H21 moves from O11 to O6 and H22 moves from O7 to O10.", "unstable_mode_per_cm": "792i", "that_mode_mostly_changes": ["H5–O7", "Si2–H5"], "free_energy_at_25_C_kJ_per_mol": {"ωB97M-V": 148.2, "PBE0-D3(BJ)": 121.4, "r²SCAN-D4": 88.2, "LC-ωPBE-D3(BJ)": 169.5, "ωB97M-V in C-PCM": 145.5}, "energy_without_thermal_terms_by_ωB97M-V_kJ_per_mol": 97.7, "centre": "Si2", "centre's_charge": 0.05, "centre's_neighbours": [{"atoms": "Si2–H5", "group": "H, which leaves", "length_ang": 1.578, "bond_order": 0.67, "charge": -0.01}, {"atoms": "Si2–Si1", "group": "SiH₃", "length_ang": 2.35, "bond_order": 0.98, "charge": 0.44, "angle_from_the_leaving_atom": 103}, {"atoms": "Si2–Si3", "group": "SiH₃", "length_ang": 2.348, "bond_order": 0.99, "charge": 0.43, "angle_from_the_leaving_atom": 106}, {"atoms": "Si2–Si4", "group": "SiH₃", "length_ang": 2.349, "bond_order": 0.99, "charge": 0.43, "angle_from_the_leaving_atom": 105}, {"atoms": "Si2–O7", "group": "OH(O)", "length_ang": 2.905, "bond_order": 0.12, "charge": -0.39, "hydrogen_bonds_accepted": 0, "angle_from_the_leaving_atom": 14}], "other_changing_bonds": [{"atoms": "H5–O7", "length_ang": 1.427, "bond_order": 0.25}, {"atoms": "O6–O7", "length_ang": 1.726, "bond_order": 0.66}, {"atoms": "O6–H21", "length_ang": 1.035, "bond_order": 0.64}, {"atoms": "O11–H21", "length_ang": 1.518, "bond_order": 0.2}]}, {"point": "the products' complex", "molecules": "Si₄H₁₀O + H₃O⁺ + 4 H₂O", "free_energy_at_25_C_kJ_per_mol": {"ωB97M-V": -376.2, "PBE0-D3(BJ)": -378.7, "r²SCAN-D4": -379.2, "LC-ωPBE-D3(BJ)": -377.6, "ωB97M-V in C-PCM": -380.6}, "energy_without_thermal_terms_by_ωB97M-V_kJ_per_mol": -441.3, "centre": "Si2", "centre's_charge": 0.49, "centre's_neighbours": [{"atoms": "Si2–H5", "group": "H(O), which leaves", "length_ang": 2.332, "bond_order": 0, "charge": 0.39}, {"atoms": "Si2–Si1", "group": "SiH₃", "length_ang": 2.354, "bond_order": 0.96, "charge": 0.37}, {"atoms": "Si2–Si3", "group": "SiH₃", "length_ang": 2.348, "bond_order": 0.98, "charge": 0.39}, {"atoms": "Si2–Si4", "group": "SiH₃", "length_ang": 2.355, "bond_order": 0.95, "charge": 0.35}, {"atoms": "Si2–O7", "group": "OH", "length_ang": 1.685, "bond_order": 0.72, "charge": -0.86, "hydrogen_bonds_accepted": 1}], "imaginary_modes_counted_as_real_per_cm": ["32i"]}], "barrier": {"at_25_C_kJ_per_mol": {"ωB97M-V": 148.2, "PBE0-D3(BJ)": 121.4, "r²SCAN-D4": 88.2, "LC-ωPBE-D3(BJ)": 169.5, "ωB97M-V in C-PCM": 145.5}, "range_over_the_methods_kJ_per_mol": 81.3, "that_range_as_percent_of_ωB97M-V's_barrier": 55, "by_ωB97M-V_it_runs": "from the separate reactants to saddle 1", "its_parts_by_ωB97M-V_kJ_per_mol": {"energy_in_a_vacuum": 10.0, "the_continuum": 87.7, "zero_point_energy": -3.3, "thermal_enthalpy": 0.4, "minus_T_times_entropy": 53.5}, "the_same_rise_by_the_structures'_B3LYP-D4_kJ_per_mol": 118.5}, "rates": [{"celsius": 25, "barrier_by_ωB97M-V_kJ_per_mol": 148.2, "log10_of_the_rate_per_second_with_1_mol_per_L_of_etchant_with_its_parts_together": {"ωB97M-V": -13.2, "PBE0-D3(BJ)": -8.5, "r²SCAN-D4": -2.7, "LC-ωPBE-D3(BJ)": -16.9, "ωB97M-V in C-PCM": -12.7}}, {"celsius": 80, "barrier_by_ωB97M-V_kJ_per_mol": 158.4, "log10_of_the_rate_per_second_with_1_mol_per_L_of_etchant_with_its_parts_together": {"ωB97M-V": -10.6, "PBE0-D3(BJ)": -6.6, "r²SCAN-D4": -1.7, "LC-ωPBE-D3(BJ)": -13.7, "ωB97M-V in C-PCM": -10.2}}], "net_reaction": {"about": "That bond's reaction with the neutral reagent, between separate molecules in the continuum with no explicit water, each at 1 mol/L but for water, which is pure. The path's own products may differ from these, as by taking up water. Against eight measured equilibria, ωB97M-V's net reactions are 28 kJ/mol (109%) too favourable for the four in which HF replaces a borate's OH, and 6 (47%) off on average for the rest.", "smiles": "OO + [SiH3][SiH]([SiH3])[SiH3] >> O + O[Si]([SiH3])([SiH3])[SiH3]", "free_energy_at_25_C_kJ_per_mol": {"ωB97M-V": -391.8, "PBE0-D3(BJ)": -385.7, "r²SCAN-D4": -387.7, "LC-ωPBE-D3(BJ)": -392.3, "CCSD(T)": -401.8, "ωB97M-V in C-PCM": -389.2}, "energy_without_thermal_terms_by_ωB97M-V_kJ_per_mol": -408.0}, "other_saddles_or_held_points": {"about": "These are the structures' own B3LYP-D4 energies, with no thermal terms, above the reactants' complex. None is on the paths above.", "list": [{"between": ["the reactants' complex", "the products' complex"], "is_a_saddle": true, "energy_kJ_per_mol": 114.6, "changing_bonds_ang": ["Si–H 1.54", "Si–O 1.94", "H–O 1.83", "O–O 1.63", "O–H 1.42", "O–H 1.07"]}]}, "starts_in_the_search": 9467, "series": ["Si–H, with H or SiH₃ on the centre, in which what changes is the number of SiH₃ groups on the centre", "Si–H, with OH or SiH₃ on the centre, in which what changes is the number of SiH₃ groups on the centre", "Si–H, with F or SiH₃ on the centre, in which what changes is the number of SiH₃ groups on the centre", "Si–H, with SiH₃ or GeH₃ on the centre, in which what changes is the number of GeH₃ groups on the centre", "M–H with three M′H₃ groups, in which what changes is the elements M and M′", "Si–H, with SiH₃ or OSiH₃ on the centre, in which what changes is the number of OSiH₃ groups on the centre", "Si(SiH₃)₃–H with each etchant"], "structures_ang": {"the separate cluster": ["Si -0.854 -2.035 -0.219", "Si -0.554 0.232 0.304", "Si -0.176 1.452 -1.663", "Si 1.281 0.477 1.745", "H 0.366 -2.557 -0.890", "H -1.093 -2.835 1.012", "H -2.010 -2.222 -1.136", "H -1.780 0.748 0.977", "H 1.048 0.942 -2.337", "H 0.017 2.896 -1.365", "H -1.322 1.314 -2.602", "H 1.491 1.907 2.096", "H 1.077 -0.292 3.001", "H 2.510 -0.028 1.078"], "the reactants' complex": ["Si 2.002 -0.281 -2.542", "Si 1.568 -0.205 -0.238", "Si 3.274 -1.271 0.969", "Si 1.379 2.026 0.463", "H 0.286 -0.909 0.023", "O -2.335 0.185 -2.603", "O -1.838 1.414 -2.052", "O -2.391 1.884 0.614", "O -2.323 -0.446 1.588", "O -0.305 -0.692 3.182", "O -2.182 -1.776 -0.665", "H 0.913 0.413 -3.283", "H 2.081 -1.683 -3.031", "H 3.286 0.403 -2.850", "H 2.981 -1.240 2.427", "H 3.415 -2.691 0.550", "H 4.569 -0.580 0.735", "H 0.466 2.794 -0.422", "H 2.718 2.671 0.428", "H 0.864 2.091 1.857", "H -2.234 -0.466 -1.861", "H -3.278 2.274 0.653", "H -2.202 1.748 -0.345", "H -2.359 0.531 1.231", "H 0.260 0.098 3.170", "H -0.902 1.426 -2.327", "H -1.498 -0.556 2.180", "H 0.289 -1.426 2.956", "H -2.232 -1.033 0.771", "H -2.908 -2.408 -0.799", "H -1.366 -2.293 -0.778"], "saddle 1": ["Si 3.349 -0.111 -2.655", "Si 1.675 0.758 -1.253", "Si 2.257 0.703 1.020", "Si 0.784 2.812 -1.964", "H 0.503 -0.283 -1.430", "O -1.548 -2.419 -0.361", "O -0.430 -1.207 -0.872", "O -3.711 -1.015 -0.291", "O -1.156 -0.039 3.083", "O -1.695 0.663 0.506", "O -0.774 -2.570 2.065", "H 3.738 -1.468 -2.193", "H 4.532 0.787 -2.598", "H 2.854 -0.186 -4.053", "H 1.200 1.338 1.845", "H 3.531 1.444 1.208", "H 2.441 -0.705 1.452", "H 1.825 3.863 -1.831", "H 0.350 2.721 -3.380", "H -0.381 3.163 -1.110", "H -1.272 -2.504 0.633", "H -0.875 -0.453 -0.351", "H -4.096 -0.820 -1.161", "H -3.213 -0.205 -0.034", "H -2.450 -1.929 -0.383", "H -1.860 0.073 3.743", "H -0.370 0.377 3.473", "H -1.523 1.599 0.322", "H -1.506 0.526 1.467", "H -0.915 -1.696 2.505", "H -1.263 -3.215 2.599"], "the products' complex": ["Si 3.420 -0.009 -1.452", "Si 1.769 0.689 0.073", "Si 2.751 1.479 2.054", "Si 0.468 2.391 -0.906", "H 0.331 -1.127 -0.201", "O -1.952 -3.000 1.050", "O 0.809 -0.622 0.517", "O -2.833 0.860 0.941", "O -2.599 0.029 -1.680", "O -1.246 -0.763 2.089", "O -0.749 -1.935 -1.190", "H 4.286 -1.059 -0.852", "H 4.269 1.151 -1.833", "H 2.794 -0.564 -2.682", "H 1.704 1.877 3.033", "H 3.589 2.666 1.740", "H 3.609 0.435 2.674", "H 1.357 3.509 -1.323", "H -0.249 1.888 -2.109", "H -0.538 2.918 0.053", "H -1.528 -2.818 0.177", "H -0.376 -0.626 1.582", "H -3.755 0.767 1.229", "H -2.823 0.597 -0.013", "H -1.502 -3.783 1.404", "H -2.273 0.737 -2.260", "H -3.428 -0.269 -2.089", "H -1.559 -1.694 1.783", "H -1.917 -0.092 1.667", "H -1.409 -1.261 -1.486", "H -0.419 -2.368 -1.993"]}, "run_times": ["search by a learned potential (OrbMol-v2) plus a model of solvation, 2 runs (31 atoms): 318 to 813 s each on 32 vCPUs (AMD EPYC, Intel Xeon).", "convergence of saddles, with the descents to their ends, by B3LYP-D4 in C-PCM water, in PySCF, 2 runs (31 atoms): 568 to 927 s each on 8 vCPUs (AMD EPYC).", "relaxation of the lowest candidates by B3LYP-D4 in C-PCM water, in PySCF, 4 runs (31 atoms): 321 to 616 s each on 8 vCPUs (AMD EPYC, Intel Xeon).", "vibrations by B3LYP-D4 in C-PCM water, in PySCF, 3 runs (31 atoms): 565 to 799 s each on 32 vCPUs (AMD EPYC).", "def2-TZVPD single points in PySCF, in four functionals in SMD water, and in ωB97M-V also in C-PCM and a vacuum, 11 runs (3 to 31 atoms): 18 to 2,092 s each on 4 vCPUs (AMD EPYC, Intel Xeon).", "search by a learned potential (OrbMol-v2) plus a model of solvation, 4 runs (14 to 17 atoms): 21 to 549 s each on 16 vCPUs (AMD EPYC, Intel Xeon).", "relaxation of the lowest candidates by B3LYP-D4 in C-PCM water, in PySCF, 9 runs (3 to 17 atoms): 17 to 216 s each on 4 vCPUs (AMD EPYC).", "vibrations by B3LYP-D4 in C-PCM water, in PySCF, 3 runs (14 to 17 atoms): 98 to 222 s each on 16 vCPUs (AMD EPYC).", "search by a learned potential (OrbMol-v2) plus a model of solvation, 2 runs (3 to 4 atoms): 10 to 60 s each on 4 vCPUs (AMD EPYC).", "vibrations by B3LYP-D4 in C-PCM water, in PySCF, 2 runs (3 to 4 atoms): 7 to 13 s each on 4 vCPUs (AMD EPYC)."]}